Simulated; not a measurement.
{"formula": "FrAuPuSe3", "space_group": "Cmcm", "property": "Mössbauer parameters", "of": {"nucleus": "197Au"}, "method": {"name": "r²SCAN+rVV10", "program": "dft", "known_error": "Those of linear gold(I) were 11 to 38% too small, and those of square-planar gold(III) up to 1.9 mm/s off, most of all where the measured one is near zero. These runs use the DFT code's usual PAW data, as the ground state did."}, "notes": ["The hyperfine field rests on the calculated magnetic order, leaves out its orbital and dipolar parts, which can be as large, and isn't given as a value. It has hardly been tested at this nucleus, and may be several times off.", "Spin–orbit coupling is left out, which can move the gradients at and beside Au and Pu. In our tests it moved some heavy elements' by next to nothing, and Bi's in Bi₂Se₃ by over half.", "The gradients are those of the magnetic state, whose order, uneven filling of the orbitals or slight distortion can give a site a gradient or an asymmetry that the structure's symmetry forbids.", "The remaining notes are on the crystal's structure and ground state.", "Nearly all the compounds of Fr from which the hull is built are copies of like elements' compounds, so a missing competing phase is likelier than usual.", "A partly filled 5f shell has several states in r²SCAN, and a calculation can end in one that is up to 0.1 eV per atom above the lowest, with another gap and another ranking of the magnetic orders.", "r²SCAN puts the filled 5f levels of plutonium too high and the empty ones too low, so the real gap may be much wider than r²SCAN's.", "r²SCAN+rVV10 can choose the wrong magnetic order, or give one to a crystal that really has none."], "caution": "The crystal's structure or ground state is in some doubt; see the notes after the results.", "values": {"sites": {"Au": {"isomer_shift_mm_per_s": null, "quadrupole_splitting_mm_per_s": -1.23, "Vzz_1e21_V_per_m2": -11.5, "asymmetry": 0.12, "Vzz_axis": "along c", "contact_hyperfine_field_T": null}}}, "structure": {"cell": {"a": 4.229, "b": 15.982, "c": 10.754}, "sites": [["Fr", "4c", 0, 0.2538, 0.25], ["Au", "4c", 0, 0.5455, 0.25], ["Pu", "4a", 0, 0, 0], ["Se", "4c", 0, 0.9422, 0.25], ["Se", "8f", 0, 0.3824, 0.5391]], "relaxed_in": "r²SCAN+rVV10", "starting_structure": "a guess, made by putting other elements into another crystal's structure, with its cell estimated from like compounds, by learned potentials and a fit to DFT's volumes"}, "ground_state": {"method": "r²SCAN+rVV10", "program": "dft", "energy_above_hull_meV_per_atom": 0, "magnetic_order": "antiferromagnetic", "kind_of_order_is_decided_in_this_method": false}, "notes_on_the_results": {"notes": ["The parameters are for atoms at rest. Velocities are for the γ ray of 77.3 keV. The splitting has the sign of eQVzz, for the ground level's tabulated quadrupole moment Q of +547 mb (Stone, IAEA, INDC(NDS)-0833, 2021).", "At Au the isomer shift comes out as −0.63 mm/s.", "At Au the calculation gives a contact hyperfine field of size 9.0 T.", "By Löwdin's projections in the DFT code, Au's d orbitals hold 9.67 electrons, and dxy + dx²−y² − (dxz + dyz)/2 − dz² is +0.08, with z along the axis of Vzz. These counts move charge from anions to cations, so they compare only between sites with like neighbours, and to about 0.03 electron. A positive imbalance makes Vzz more positive, but uneven p orbitals, which aren't counted, often outweigh it.", "The isomer shift is against a source in Pt, from the density at the nucleus by a straight line that is fitted to the measured shifts of 12 sites. It misses those by nearly a fifth of their range, so the shift isn't given as a value.", "The remaining notes are on the crystal's structure and ground state.", "The ground state's moments on plutonium are the spins alone, without the orbital moments that spin–orbit coupling brings. The real moments on plutonium, and their order, may be quite different, or they may vanish.", "The magnetic order is undecided, since the lowest states are too close to rank with confidence.", "We don't give the band gap with spin–orbit coupling, which is in doubt."]}, "run_times": {"this_property": ["r²SCAN+rVV10 single point with electric field gradients (24 atoms, 60 k-points, spin-polarised): 2.6 min on 16 vCPUs (Intel Xeon).", "r²SCAN+rVV10 single point (24 atoms, 60 k-points, spin-polarised): 3.8 min on 16 vCPUs (Intel Xeon).", "Together these used 1.7 vCPU-hours."]}}